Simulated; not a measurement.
{"formula": "Na3Ni(CO3)(PO4)", "space_group": "P2_1/m", "property": "lattice thermal conductivity", "of": {"temperature_K": 300}, "method": {"name": "the phonons' Boltzmann equation with three-phonon, four-phonon and isotope scattering but none by spins, and wave-like tunnelling between branches, on forces from r²SCAN+U", "program": "The DFT code, and phono3py 4.13, with our own scripts for the force constants, the four-phonon rates and the isotopes' scattering", "known_error": "In our test of r²SCAN near 300 K on 44 crystals that are bonded in three dimensions, it lay typically 13% above single crystals' measured values and 50% above polycrystals', and one in ten was off by a factor of 2. None of those was a metal or a magnet, or held hydrogen. Our first tests had four-phonon rates from the quartic constants alone. With this record's method, on r²SCAN's or r²SCAN+rVV10's forces from the DFT code, 68 crystals' conductivities near 300 K lay a median of 12% above their measured values, and missed them by a factor of 1.3 on average. Most of those have no molecular ion."}, "notes": ["The crystal is taken as perfectly ordered, and any mixing of its elements on one kind of site, as in a solid solution, would usually lower the conductivity, and greatly if their masses differ widely.", "The conductivity is a mean over directions, for the perfect lattice as it is at 0 K, whether or not that survives to this temperature.", "The force constants were fitted to the forces in 36 randomly displaced supercells, with Born charges found by perturbation theory with PBEsol+U, on the crystal as relaxed in that, with a U of 6.2 eV on Ni.", "The strongest bonds set the cubic forces' share, which says little of a loosely held atom.", "The carriers' medians are weighted by the heat that each mode carries, and that of the free path needn't be the product of the other two. These medians follow whichever modes still carry the heat, so more scattering can raise them.", "Branches are counted from the lowest at each wavevector.", "The phonons' mesh has 245 wavevectors, and a listed mode's share of the heat is that of all its equivalent wavevectors together. The modes nearest Γ also stand for the longer waves that the mesh misses, so their shares, and those of the lowest frequencies, depend on the mesh.", "Tunnelling between branches is in the conductivity, and is left out of the shares of the heat and of the medians.", "An element's sites are numbered in the order in which the structure lists them.", "The heat capacity and the diffusivity too are the vibrations' alone.", "Wavevectors q are in the reciprocal axes of the conventional cell.", "The remaining notes are on the crystal's structure and ground state.", "In our tests on oxides of divalent Mn or Ni, the gap in r²SCAN with a U was mostly too narrow, by up to 1.8 eV.", "r²SCAN+U can choose the wrong magnetic order, or give one to a crystal that really has none."], "caution": "Some of these results are doubtful; see the notes after them.", "values": {"conductivity_W_per_m_K": 2.2, "conductivity_by_axis_W_per_m_K": {"a": 2.1, "b": 2.6, "c": 2.0}, "principal_conductivities_W_per_m_K": [1.9, 2.2, 2.6], "isotopically_pure_conductivity_W_per_m_K": 2.3, "conductivity_in_100_nm_grains_W_per_m_K": 2.0, "conductivity_by_axis_within_one_100_nm_grain_W_per_m_K": {"a": 1.9, "b": 2.3, "c": 1.8}, "frequency_below_which_heat_is_carried_in_100_nm_grains_cm-1": {"50%": 68, "90%": 209}, "percent_of_heat_by_the_lowest_three_branches_in_100_nm_grains": 62, "lattice_thermal_diffusivity_mm2_per_s": 0.88, "isochoric_heat_capacity_MJ_per_m3_K": 2.54, "heat_carriers": {"median_free_path_nm": 13, "median_speed_km_per_s": 3.0, "median_lifetime_ps": 3.7, "percent_of_heat_capacity_that_carries_half_the_heat": 0.81}, "frequency_below_which_heat_is_carried_cm-1": {"50%": 63, "90%": 192}, "percent_of_heat_by_frequency_cm-1": {"0 to 50": 34, "50 to 100": 40, "100 to 150": 11, "150 to 200": 6, "200 to 250": 4, "250 to 300": 2, "over 300": 4}, "percent_of_heat_by_branch": {"1": 28, "2": 22, "3": 17, "4": 5, "5": 2, "6": 2, "7 to 78": 24}, "modes_that_carry_the_most_heat": [{"branch": 3, "at": "q = (0, 1/7, 0)", "equivalent_wavevectors": 2, "frequency_cm-1": 46, "speed_km_per_s": 6.1, "lifetime_ps": 8.1, "percent_of_heat": 3.1}, {"branch": 3, "at": "q = (0, 0, 1/5)", "equivalent_wavevectors": 2, "frequency_cm-1": 54, "speed_km_per_s": 6.9, "lifetime_ps": 5.8, "percent_of_heat": 3.1}, {"branch": 1, "at": "q = (0, 1/7, 0)", "equivalent_wavevectors": 2, "frequency_cm-1": 14, "speed_km_per_s": 2.6, "lifetime_ps": 37, "percent_of_heat": 2.6}, {"branch": 3, "at": "q = (1/7, 0, 0)", "equivalent_wavevectors": 2, "frequency_cm-1": 57, "speed_km_per_s": 5.8, "lifetime_ps": 5.1, "percent_of_heat": 2.5}, {"branch": 3, "at": "q = (0, 1/7, 1/5)", "equivalent_wavevectors": 4, "frequency_cm-1": 59, "speed_km_per_s": 4.7, "lifetime_ps": 5.6, "percent_of_heat": 2.4}, {"branch": 3, "at": "q = (1/7, 1/7, 0)", "equivalent_wavevectors": 4, "frequency_cm-1": 67, "speed_km_per_s": 5.1, "lifetime_ps": 4.0, "percent_of_heat": 2.4}, {"branch": 1, "at": "q = (0, 1/7, 2/5)", "equivalent_wavevectors": 4, "frequency_cm-1": 47, "speed_km_per_s": 5.2, "lifetime_ps": 5.1, "percent_of_heat": 2.2}, {"branch": 2, "at": "q = (0, 1/7, 1/5)", "equivalent_wavevectors": 4, "frequency_cm-1": 39, "speed_km_per_s": 3.7, "lifetime_ps": 8.2, "percent_of_heat": 2.2}], "heat_capacity_weighted_anharmonic_linewidth_percent_of_frequency": 3.5, "cubic_forces_at_classical_thermal_displacements_percent_of_harmonic": 15, "four_phonon_percent_of_heat_carrying_phonons_scattering": 14, "tunnelling_percent_of_conductivity": 23}, "structure": {"cell": {"a": 5.097, "b": 6.578, "c": 8.819, "beta": 90.73}, "sites": [["Na", "2e", 0.232, 0.25, 0.0817], ["Na", "4f", 0.2509, 0.5049, 0.7315], ["Ni", "2e", 0.7803, 0.25, 0.6512], ["C", "2e", 0.7249, 0.25, 0.9368], ["P", "2e", 0.2918, 0.25, 0.4152], ["O", "2e", 0.1485, 0.25, 0.5667], ["O", "2e", 0.5176, 0.25, 0.8514], ["O", "2e", 0.5916, 0.25, 0.4474], ["O", "2e", 0.7088, 0.25, 0.0814], ["O", "2e", 0.9506, 0.25, 0.8719], ["O", "4f", 0.2199, 0.0631, 0.3168]], "relaxed_in": "r²SCAN+U (U = 2.4 eV on Ni)", "starting_structure": "a calculated one from the Materials Project"}, "ground_state": {"method": "r²SCAN+U", "program": "dft", "energy_above_hull_meV_per_atom": 0, "magnetic_order": "antiferromagnetic"}, "notes_on_the_results": {"notes": ["The isotopes' scattering is by Tamura's formula, with each atom's density of modes from our own sum over 12,820 wavevectors, in place of phono3py's widths.", "The four-phonon rates are our own sum of the golden rule. Beside the quartic constants, their amplitude has the cubic ones in second order, which cancel much of the quartic term where stiff bonds swing.", "Resonances, which the three-phonon rates already count, are subtracted from the four-phonon ones, and a rate that then falls below zero is set to zero.", "The direction of the lowest principal value lies 30° from c.", "The forces are those of the antiferromagnetic state that was calculated, at 0 K. Its spins then have less symmetry than the crystal, so the fit averages the force constants over their domains, and misses the harmonic forces by 0.5%. Heat that the spins carry is left out, and so is their scattering of phonons. That scattering would lower the lattice's part, above all where the spins are disordered. In our test at 300 K, MnF₂, MnO and MnTe, and NiO and Fe₂O₃ with a U, came out at 0.7 to 1.4 times their measured conductivities, but Cr₂O₃ at 3.4 times.", "The conductivity would be 14% higher without four-phonon scattering, and unchanged in the relaxation-time approximation.", "Our own correction for the longest sound waves, which phono3py's mesh samples poorly, gives 12% of the conductivity.", "The grains' walls are taken to scatter every phonon. The conductivity in grains includes 0.52 W/(m K) of tunnelling, which was calculated again with the walls' scattering added to the modes' widths. The values by axis within one grain include tunnelling.", "Tunnelling isn't calculated again for the mean values without four-phonon scattering and with one isotope of each element, but is held at 0.51 W/(m K).", "By the fitted force constants, the lowest optical mode at Γ is 67 cm⁻¹, with 65% of its kinetic energy on Na (49% on Na1 and 16% on Na2) and 28% on O (12% on O4); and the lowest mode of the waves that double the cell, at q = (0, 0, 1/2), is 17 cm⁻¹, moving the atoms mostly along b, with 42% of its kinetic energy on O (12% on O6), 26% on Ni, 19% on Na (16% on Na2) and 12% on P. Under 40 cm⁻¹ the fit can be off by tens of cm⁻¹, and can hide a weak instability. A mode can be low because its atoms are heavy, so these shares needn't show which atom is held most loosely.", "In its harmonic spectrum, by frozen waves, a mode at Γ or on the zone's boundary is too soft, beside the calculation's noise, to be sure of its frequency or that it's real.", "The remaining notes are on the crystal's structure and ground state.", "Learned potentials relaxed some other structures of this formula and put them higher, and DFT didn't calculate them, so one may still be lower."]}, "run_times": {"this_property": ["Drawing of randomly displaced supercells: 5 s on 4 vCPUs (AMD EPYC).", "r²SCAN+U single point, 40 runs (spin-polarised): from 16 s (156 atoms, 1 k-point) to 2.9 min (260 atoms, 4 k-points) on 16 vCPUs (AMD EPYC), summing to 43 min.", "PBEsol+U single point, 2 runs (52 atoms, spin-polarised): 13 s (16 k-points) and 43 s (72 k-points) on 16 vCPUs (AMD EPYC).", "PBEsol+U relaxation (52 atoms, 16 k-points, spin-polarised, 6 steps): 24 s on 16 vCPUs (AMD EPYC).", "PBEsol+U single point with band energies, 2 runs (52 atoms, 72 k-points, spin-polarised): 51 s (bands at 26 k-points) and 84 s (bands at 80 k-points) on 16 vCPUs (AMD EPYC).", "PBEsol+U DFPT permittivity and Born charges with their ground state (52 atoms, 16 k-points, further k-points of its own for the field's response, spin-polarised): 2.2 min on 16 vCPUs (AMD EPYC).", "phono3py and our own script, phonon Boltzmann transport with three-phonon scattering and randomly sampled four-phonon processes, after a fit of force constants to given forces (26 atoms, 245 three-phonon q-points): 24 min on 16 vCPUs (AMD EPYC).", "Together these used 20 vCPU-hours."]}}